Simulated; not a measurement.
{"formula": "CoGaCr2O6", "space_group": "R3", "property": "relaxed structure and formation energy", "method": {"name": "r²SCAN+U (U = 2.3 eV on Co and 1 eV on Cr)", "program": "dft", "known_error": "On oxides and halides with a U in our tests, it missed measured formation enthalpies by 0.03 eV per atom and volumes by 1% on average. Its competing phases and elements may have used any of our builds. Put on one zero, their energies agreed within 0.13 meV per atom in nine of ten, but about one magnetic run in fifty ended in another state."}, "notes": ["A learned potential took the relaxation's first steps, and DFT finished it. No distortion of lower symmetry was looked for, except any that an order of spins or orbitals brings, so the crystal may be unstable against one.", "The hull is built from a list of measured and predicted phases of these elements, in the same method. Most of those were relaxed by a learned potential and then loosely by DFT, which in a few left the potential's cell as it was.", "The energies of the metals with a U, and of O₂, F₂ and Cl₂, each have a shift that is fitted to measured formation enthalpies.", "A label such as Cr1 counts that element's sites, in the structure's order.", "The formation energy is relative to Co's fitted energy, α-Ga, Cr's fitted energy and O₂'s fitted energy.", "Our list of phases has no other structure of this formula, so none was compared.", "In our tests on oxides, the gap in r²SCAN with a U missed measured ones by 0.5 eV on average, and was about as often too wide as too narrow.", "r²SCAN+U can choose the wrong magnetic order, or give one to a crystal that really has none."], "values": {"formation_energy_eV_per_atom": -1.999, "energy_above_hull_meV_per_atom": 58, "band_gap_eV": 1.99, "gap_is_direct": false, "least_direct_gap_eV": 2.05, "density_g_per_cm3": 5.77, "volume_Å3_per_atom": 9.45, "magnetic_order": "ferromagnetic", "kind_of_order_is_decided_in_this_method": true, "net_moment_μB_per_formula_unit": 6.0, "dimensions_of_bonding": 3, "is_polar": true, "nearest_neighbours_Å": {"Ga–O": 1.91, "Co–O": 1.93, "Cr–O": 1.96}, "neighbours": {"Co": "6 O (3 at 1.93 and 3 at 1.95 Å) [CoO₆ octahedron, angles 82 to 98°]", "Ga": "6 O (3 at 1.91 and 3 at 2.09 Å) [GaO₆ octahedron, angles 78 to 103°]", "Cr1": "6 O (3 at 1.96 and 3 at 2.02 Å) [CrO₆ octahedron, angles 79 to 101°]", "Cr2": "6 O at 1.98 Å [CrO₆ octahedron, angles 83 to 100°]", "O1": "1 Ga at 1.91 Å, 1 Co at 1.95 Å and 2 Cr at 1.98 and 2.02 Å", "O2": "1 Co at 1.93 Å, 2 Cr at 1.96 and 1.98 Å and 1 Ga at 2.09 Å"}, "shortest_distances_of_other_pairs_Å": {"Co–Cr": 2.64, "Ga–Cr": 2.72, "Co–Ga": 3.53, "Cr–Cr": 3.58}, "lowest_mixture_of_other_formulas": [{"formula": "CoCr2O4", "space_group": "Fd-3m", "share_of_atoms": 0.438, "formation_energy_eV_per_atom": -2.13, "structure_is_from": "the Materials Project"}, {"formula": "Ga2O3", "space_group": "C2/m", "share_of_atoms": 0.25, "formation_energy_eV_per_atom": -2.176, "structure_is_from": "the Materials Project"}, {"formula": "CrO2", "space_group": "P4_2/mnm", "share_of_atoms": 0.225, "formation_energy_eV_per_atom": -2.077, "structure_is_from": "the Materials Project"}, {"formula": "Co3O4", "space_group": "Fd-3m", "share_of_atoms": 0.087, "formation_energy_eV_per_atom": -1.309, "structure_is_from": "the Materials Project"}], "energy_above_that_mixture_meV_per_atom": 58}, "structure": {"cell": {"a": 4.944, "c": 13.394}, "sites": [["Co", "3a", 0, 0, 0], ["Ga", "3a", 0, 0, 0.4888], ["Cr", "3a", 0, 0, 0.1971], ["Cr", "3a", 0, 0, 0.6915], ["O", "9b", 0.0027, 0.3011, 0.0947], ["O", "9b", 0.0098, 0.6978, 0.5961]], "relaxed_in": "r²SCAN+U (U = 2.3 eV on Co and 1 eV on Cr)", "before_relaxation": {"source": "a calculated one from the Alexandria database", "space_group": "R3", "cell": {"a": 5.017, "c": 13.576}, "sites": [["Co", "3a", 0, 0, 0], ["Ga", "3a", 0, 0, 0.4877], ["Cr", "3a", 0, 0, 0.1973], ["Cr", "3a", 0, 0, 0.6914], ["O", "9b", 0.0036, 0.3003, 0.0942], ["O", "9b", 0.0129, 0.6992, 0.596]]}}, "notes_on_the_results": {"notes": ["Through its 6 O, Co shares a face with 1 Cr, edges with 3 Cr, and corners with 6 Ga and 3 Cr. Through its 6 O, Ga shares a face with 1 Cr, edges with 3 Cr, and corners with 6 Co and 3 Cr. Through its 6 O, Cr1 shares a face with 1 Co, edges with 3 Ga, and corners with 3 Co and 6 Cr (Cr–O–Cr 130 to 133°). Through its 6 O, Cr2 shares a face with 1 Ga, edges with 3 Co, and corners with 3 Ga and 6 Cr (Cr–O–Cr 130 to 133°).", "Occupations of the d shells' natural orbitals, out of 1 for each spin, with U = 2.3 eV on Co and 1 eV on Cr: Co, majority 1.00, 0.99 × 2, 0.36, 0.35 and minority 0.99 × 3, 0.29, 0.28; Cr1, majority 0.98, 0.97 × 2, 0.32 × 2 and minority 0.23 × 2, 0.09, 0.08 × 2; Cr2, majority 0.98 × 3, 0.32 × 2 and minority 0.23 × 2, 0.08 × 3.", "The band gap is indirect, from a point near k = (0.23, 0.09, 0.2) to the zone-boundary point k = (0, 0.5, 1). Both edges of the gap belong to the majority spin. The least direct gap within one spin lies at the zone-boundary point k = (0, 0.5, 1). Here k is in the reciprocal axes of the conventional cell."]}, "run_times": {"relaxation_and_ground_state": ["The learned potential PET-OMat, first guess at the structure, which DFT may not use (10 atoms): 11 s on 4 vCPUs (AMD EPYC).", "r²SCAN+U single point (10 atoms, 100 k-points, spin-polarised): 23 s on 4 vCPUs (AMD EPYC).", "r²SCAN+U single point (40 atoms, 16 k-points, spin-polarised, light settings): 39 s on 16 vCPUs (AMD EPYC).", "r²SCAN+U single point (40 atoms, 112 k-points, spin-polarised): 28 min on 32 vCPUs (AMD EPYC).", "r²SCAN+U search for the lowest filling of the orbitals, 2 runs (10 atoms, 3×3×3 k-mesh, spin-polarised, light settings): 2.5 to 4.8 min each on 4 vCPUs (AMD EPYC).", "r²SCAN+U single point, 15 runs: from 9 s (10 atoms, 4×4×4 k-mesh, light settings) to 58 s (20 atoms, 32 k-points, spin-polarised, light settings) on 4 vCPUs (AMD EPYC), summing to 9.0 min.", "r²SCAN+U single point, 7 runs (spin-polarised): from 12 s (10 atoms, 210 k-points, light settings) to 1.7 min (20 atoms, 224 k-points) on 16 vCPUs (AMD EPYC), summing to 3.1 min.", "r²SCAN+U relaxation, 6 runs (spin-polarised): from 25 s (10 atoms, 100 k-points, 6 steps) to 4.2 min (40 atoms, 32 k-points, 8 steps) on 16 vCPUs (AMD EPYC), summing to 7.5 min.", "r²SCAN+U single point, with its SCF unconverged (40 atoms, 112 k-points, spin-polarised): 15 min on 16 vCPUs (AMD EPYC).", "r²SCAN+U single point with band energies, 3 runs (10 atoms, 448 k-points, spin-polarised): from 27 s (bands at 60 k-points) to 43 s (bands at 359 k-points) on 16 vCPUs (AMD EPYC), summing to 1.7 min.", "Together these used 23 vCPU-hours."]}}